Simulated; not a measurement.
{"formula": "CdSe", "space_group": "Fm-3m", "property": "surface energy and work function", "of": {"face": "(3 1 1)", "termination": "half a plane of Se, with Cd at 0.86 Å beneath it as cut"}, "method": {"name": "r²SCAN on a slab", "program": "dft", "known_error": "In our r²SCAN tests, work functions were 0.2 eV too low on average and up to 0.7 (37 faces of 16 crystals), and five elements' mean surface energies within 21% of measurement; compounds' are untested."}, "notes": ["The surface stress is rough: in our test on one face of a metal, it went from 0.8 to 1.9 N/m with the mesh and the thickness.", "The cut leaves half of one plane on each side, and a face that ends in a whole plane can have very different values.", "The cut breaks 18.7 Cd–Se (2.84 Å) bonds per nm², for the two new faces together.", "The slab is bare and stoichiometric. A learned potential (PET-OMat) chose its cut and starting positions, from which r²SCAN relaxed it, with its middle held. A reconstruction may have been missed, and no other thickness was tried.", "The remaining notes are on the crystal's structure and ground state.", "A real form can lie above another if it is made at high pressure or temperature. DFT can also misrank two forms, as r²SCAN puts rutile above anatase, and hcp Co above bcc."], "caution": "Some of these results are doubtful; see the notes after them.", "structure": {"cell": {"a": 5.685}, "sites": [["Cd", "4a", 0, 0, 0], ["Se", "4b", 0.5, 0.5, 0.5]], "relaxed_in": "r²SCAN", "starting_structure": "a calculated one from the Materials Project", "slab": {"atoms": 36, "thickness_A": 15.4, "surface_cell": {"a": 6.96, "b": 8.04, "gamma": 73.2}}}, "values": {"surface_energy_J_per_m2": 0.38, "work_function_eV": null, "tensile_surface_stress_averaged_over_directions_N_per_m": 0.3, "outer_atoms_move_out_from_slab_middle_A": {"Se": 0.18}}, "ground_state": {"method": "r²SCAN", "program": "dft", "energy_above_hull_meV_per_atom": 104, "magnetic_order": "none"}, "notes_on_the_results": {"notes": ["The crystal has next to no gap, but the slab has one of 0.60 eV, and its Fermi level is taken at the middle of that. So its levels are unreliable, and aren't given as values.", "The atoms of so soft a crystal can stay where the learned potential left them, with forces under the limit, so the outer atoms' moves are unsure.", "The remaining notes are on the crystal's structure and ground state.", "The crystal lies 104 meV per atom above another structure of this formula, a measured one (COD 9016056) in space group P6_3mc.", "The ground state's bands, in r²SCAN, touch or overlap only slightly, and that functional can close a real gap."]}, "run_times": {"this_property": ["The learned potential PET-OMat, first guess at the structure, which DFT may not use (2 atoms): 14 s on 4 vCPUs (AMD EPYC).", "The learned potential PET-OMat, screening and relaxations of candidate slabs, 3 runs (at most 112 atoms): from 30 s (1 face) to 2.4 min (7 faces) on 16 vCPUs (AMD EPYC), summing to 3.8 min.", "r²SCAN relaxation in a fixed cell, 3 runs (cell with vacuum): from 40 s (20 atoms, 54 k-points, 5 steps) to 1.9 min (36 atoms, 30 k-points, 7 steps) on 16 vCPUs (AMD EPYC), summing to 4.2 min.", "r²SCAN single point, 4 runs: from 31 s (4 atoms, 2,128 k-points) to 90 s (20 atoms, 98 k-points, cell with vacuum) on 16 vCPUs (AMD EPYC), summing to 3.9 min.", "r²SCAN single point, 2 runs (4 atoms): 70 s (2,254 k-points) and 74 s (2,240 k-points) on 4 vCPUs (AMD EPYC).", "r²SCAN single point with band energies, 3 runs (cell with vacuum): from 44 s (20 atoms, 112 k-points, bands at 26 k-points) to 1.8 min (20 atoms, 98 k-points, bands at 35 k-points) on 16 vCPUs (AMD EPYC), summing to 4.2 min.", "Together these used 4.5 vCPU-hours.", "These runs were for 3 cuts of its faces together."]}}